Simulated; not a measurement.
{"formula": "Zr4N3", "space_group": "I4/mmm", "property": "surface energy and work function", "of": {"face": "(0 0 1)", "terminations": ["Zr2N, with Zr at 2.19 Å beneath it as cut", "Zr, with 2 N at 0.12 Å beneath it as cut"]}, "method": {"name": "r²SCAN on a slab", "program": "dft", "known_error": "In our r²SCAN tests, work functions were 0.2 eV too low on average and up to 0.7 (37 faces of 16 crystals), and five elements' mean surface energies within 21% of measurement; compounds' are untested."}, "notes": ["The surface stress is rough: in our test on one face of a metal, it went from 0.8 to 1.9 N/m with the mesh and the thickness.", "The cut breaks 38.2 Zr–Zr (3.17 to 3.34 Å) and 14.3 Zr–N (2.19 to 2.31 Å) bonds per nm², for the two new faces together.", "The slab's two sides differ, so its energy and stress are their means, and any pair of numbers is in the order of the terminations.", "The slab is bare and stoichiometric. A learned potential (PET-OMat) chose its cut and starting positions, from which r²SCAN relaxed it, with its middle held. A reconstruction may have been missed, and no other thickness was tried."], "caution": "The crystal's structure or ground state is in some doubt; see the notes after the results.", "values": {"mean_surface_energy_J_per_m2": 1.68, "work_function_eV": [3.12, 2.3], "mean_tensile_surface_stress_averaged_over_directions_N_per_m": 3.8, "outer_atoms_move_out_from_slab_middle_A": [{"Zr": -0.13, "N": 0.05}, {"Zr": -0.13}]}, "structure": {"cell": {"a": 4.579, "c": 9.251}, "sites": [["Zr", "4c", 0, 0.5, 0], ["Zr", "4e", 0, 0, 0.2371], ["N", "2a", 0, 0, 0], ["N", "4d", 0, 0.5, 0.25]], "relaxed_in": "r²SCAN", "starting_structure": "a calculated one from the Alexandria database", "slab": {"atoms": 21, "thickness_A": 13.9, "surface_cell": {"a": 4.58, "b": 4.58, "gamma": 90.0}}}, "ground_state": {"method": "r²SCAN", "program": "dft", "energy_above_hull_meV_per_atom": 30, "magnetic_order": "none"}, "notes_on_the_results": {"notes": ["The remaining notes are on the crystal's structure and ground state.", "Another structure of this formula, one from OQMD in space group C2/m, lies 28 meV per atom below the crystal."]}, "run_times": {"this_property": ["The learned potential PET-OMat, first guess at the structure, which DFT may not use (7 atoms): 10 s on 4 vCPUs (AMD EPYC).", "The learned potential PET-OMat, screening and relaxations of candidate slabs, 3 runs (at most 112 atoms): from 39 s (1 face) to 2.9 min (12 faces) on 16 vCPUs (AMD EPYC), summing to 4.4 min.", "r²SCAN relaxation in a fixed cell, 4 runs (cell with vacuum): from 13 s (21 atoms, 64 k-points, 5 steps) to 2.9 min (56 atoms, 32 k-points, 6 steps) on 16 vCPUs, summing to 4.2 min.", "r²SCAN single point, 6 runs: from 13 s (21 atoms, 144 k-points, cell with vacuum) to 65 s (28 atoms, 144 k-points, cell with vacuum) on 16 vCPUs, summing to 3.4 min.", "r²SCAN single point, 2 runs (7 atoms): 54 s (2,160 k-points) and 58 s (2,304 k-points) on 4 vCPUs (Intel Xeon).", "Together these used 3.3 vCPU-hours.", "These runs were for 4 cuts of its faces together."]}}